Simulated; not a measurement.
{"formula": "Y3Al5O12", "space_group": "Ia-3d", "property": "a dopant's or impurity's charge states, levels and formation energy", "of": {"defect": "interstitial Na"}, "series": ["Guests between the atoms in Y3Al5O12 (Ia-3d)", "Na between the atoms in different crystals"], "results": {"r²SCAN": {"method": {"name": "r²SCAN supercell at one k-point, searched from several starting structures in PBEsol, corrected for its size, and set against HSE06's band edges, with the energies of the states that are stable or nearly so from a larger supercell of 160 atoms", "program": "VASP 6.6.1 for the supercells and the alignment of the band edges, and our DFT code for the host's permittivities, gap in HSE06 and competing phases, with our own scripts for the search, the relaxations and the size correction", "known_error": "As it's run here, against 10 measured levels of interstitials (all in Si or Ge), this method was 0.08 eV off on average, or 7% of the gap (18% at worst), where guessing mid-gap is 27% off. Any that it didn't find in the gap (2) count as at its edge. That passed our mark. The tests of the method as it's run here weren't blind: the calculation, and our rules for which values count, were refined after results on those cases had been seen, though nothing was fitted to them. Formation energies were checked only for 8 interstitial 3d metals in Si, and were 0.43 eV (16%) from measured ones on average, and mostly too low.", "formation_energies": "They are VASP's, all shifted by under 0.01 eV, which is our DFT code's difference from it on single points at a charge of +1, each with its own elements. That is because VASP's PAW files here are lighter."}, "values": {"host_band_gap_in_HSE06_eV": 6.25, "stable_charges": [1, 0], "further_charges_may_be_stable": true, "transition_levels": [{"charges": "+1/0", "above_valence_band_eV": null, "below_conduction_band_eV": null}], "formation_energy_with_fermi_level_at_valence_band_top_eV": {"+1": -0.74, "0": null}, "formation_energy_with_fermi_level_in_mid_gap_eV": 2.39, "growth_for_these_energies": {"favours_the_defect": "most", "chemical_potentials_from_elements_at_0_K_eV": {"Na": 0.0}, "in_equilibrium_with": ["elemental Na"]}, "unpaired_electrons": {"+1": 0, "0": 1}}, "bader_charges": {"method": "Bader's partition of r²SCAN's density in our DFT code, on VASP's structures and spins, in units of e. They are usually much smaller than formal charges.", "by_the_cell's_charge": {"+1": {"guest": 0.83, "nearest_neighbours": [{"element": "Al", "count": 1, "mean_charge": 2.56, "in_the_perfect_crystal": 2.57}, {"element": "O", "count": 5, "mean_charge": -1.61, "in_the_perfect_crystal": -1.64}]}}}, "second_code": {"method": "Our DFT code repeated the stable states in r²SCAN as single points on VASP's structures and spins, with its own PAW files and its own energies of the elements. It then searched each for a lower electronic state, with the spin free and the atoms held. The structures, the band edges, any change in a larger supercell and any hydrogen-like estimate are taken from the first calculation, so those aren't checked. For a localised carrier only the closed shell at its structure was repeated, since its energy is taken from that.", "formation_energy_from_the_elements_in_mid_gap": {"VASP_eV": 2.39, "dft_eV": 2.39, "difference_as_percent": -0.1}, "search_by_charge": {"+1": "It found no state more than 0.05 eV lower."}}}, "HSE06": {"method": {"name": "HSE06 supercell at one k-point, with the atoms relaxed from where r²SCAN left them after a search in PBEsol, and also from where the other hybrid did, and corrected for its size, with r²SCAN's changes of energy in a larger supercell of 160 atoms", "program": "Our DFT code, after the semilocal runs in VASP 6.6.1, with our own scripts for the search, the relaxations and the size correction", "known_error": "As it's run here, against 9 measured levels of interstitials (all in Si or Ge), this method was 0.13 eV off on average, or 12% of the gap (28% at worst), where guessing mid-gap is 26% off. Any that it didn't find in the gap (2) count as at its edge. That missed our pass mark, since it lacked over a fifth of the levels. It gave no value for 1 more. The tests of the method as it's run here weren't blind: the calculation, and our rules for which values count, were refined after results on those cases had been seen, though nothing was fitted to them."}, "values": {"host_band_gap_eV": 6.28, "stable_charges": [1, 0], "further_charges_may_be_stable": true, "transition_levels": [{"charges": "+1/0", "above_valence_band_eV": 5.99, "below_conduction_band_eV": 0.3}], "capture_of_a_carrier": {"charge_before": 0, "captures": "hole", "zero_phonon_line_eV": 5.99, "relaxation_energy_eV": 1.07, "mean_phonon_energy_meV": 61, "huang_rhys_factor": 17.6, "classical_barrier_to_nonradiative_capture_eV": 5.67, "emission_peak_if_radiative_eV": 4.92, "emission_width_at_300_K_eV": 0.66}}}, "DD-RSH-CAM": {"method": {"name": "DD-RSH-CAM supercell at one k-point, with the atoms relaxed from where r²SCAN left them after a search in PBEsol, and also from where the other hybrid did, and corrected for its size, with r²SCAN's changes of energy in a larger supercell of 160 atoms", "program": "Our DFT code, after the semilocal runs in VASP 6.6.1, with our own scripts for the search, the relaxations and the size correction", "known_error": "As it's run here, against 9 measured levels of interstitials (all in Si or Ge), this method was 0.23 eV off on average, or 20% of the gap (54% at worst), and mostly too high, where guessing mid-gap is 26% off. Any that it didn't find in the gap (2) count as at its edge. That missed our pass mark, since it lacked over a fifth of the levels. It gave no value for 1 more. The tests of the method as it's run here weren't blind: the calculation, and our rules for which values count, were refined after results on those cases had been seen, though nothing was fitted to them."}, "values": {"host_band_gap_eV": 8.08, "stable_charges": [1, 0], "further_charges_may_be_stable": true, "transition_levels": [{"charges": "+1/0", "above_valence_band_eV": 7.27, "below_conduction_band_eV": 0.8}], "capture_of_a_carrier": {"charge_before": 0, "captures": "hole", "zero_phonon_line_eV": 7.27, "relaxation_energy_eV": 1.13, "mean_phonon_energy_meV": 60, "huang_rhys_factor": 18.7, "classical_barrier_to_nonradiative_capture_eV": 8.37, "emission_peak_if_radiative_eV": 6.15, "emission_width_at_300_K_eV": 0.68}}}}, "agreement": "The functionals r²SCAN, HSE06 and DD-RSH-CAM agree that this defect can turn positive (a donor level), and that it is stable at a charge of +1 and 0. A level counts here however deep it is, and needn't dope the crystal. Further charges may be stable in each. The one level that can be compared is (+1/0): HSE06 and DD-RSH-CAM put it 95% and 90% of the way up their gaps, and differ by 5% of the gap. Levels that aren't settled in r²SCAN are left out of this comparison, and may differ more. These results aren't independent: the hybrids start from r²SCAN's structures and spins, or from each other's, and try no other charge, and r²SCAN takes HSE06's band edges.", "formation_energy_from_the_elements_in_mid_gap": {"about": "The guest comes from its element at 0 K, and any atom that it replaces returns to its own, so no compound limits their chemical potentials. The Fermi level is in the middle of HSE06's gap, and each method has its own lowest charge there. The elements have r²SCAN's structures and magnetic orders in each method, but for weak moments and moves worth under 0.05 eV, and any change that r²SCAN found in a larger supercell is added in each. Unless it's noted otherwise, the r²SCAN and rev-vdW-DF2 values are VASP's, shifted by our DFT code's difference from it on single points in r²SCAN. The HSE06 value comes from the same code and supercells as its levels, with no dispersion forces. The rev-vdW-DF2 value comes from single points in VASP on r²SCAN's structures and spins, at each charge within 0.5 eV of the lowest in r²SCAN. HSE06's and rev-vdW-DF2's formation energies haven't been checked against measurements.", "r²SCAN": {"program": "VASP, shifted towards our DFT code", "charge": 1, "energy_eV": 2.39}, "HSE06": {"program": "our DFT code", "charge": 1, "energy_eV": 2.49, "by_charge_with_fermi_level_at_valence_band_top_eV": {"+1": -0.65, "0": 5.34}}, "rev-vdW-DF2": {"program": "VASP, shifted towards our DFT code", "charge": 1, "energy_eV": 2.59}, "agreement": {"on_the_sign": "they agree", "spread_eV": 0.2, "spread_as_percent_of_the_mean_size": 8}}, "explaining_quantities": {"about": "These are for the first supercell, and the charges that came out stable, except those whose energy is only an estimate. Each functional relaxes from the last one's structure, and stops once it's predicted to gain under 8 meV more (16 in r²SCAN, after its first step), so distances may be a few hundredths of an Å off its own minimum, or still the last one's. One k-point can split bonds that should be equal, by as much as 6% for a soft centre in a narrow gap, and so a splitting of that size doesn't show a real distortion. A guest's move off its site may be false too. Orbitals are Kohn–Sham ones at the supercell's one k-point, which misses the band edges, and count from that functional's own valence-band top with no correction for the cell's charge, so they aren't transition levels. The nearest atoms needn't all be bonded.", "host_band_edges_on_r²SCAN's_structure_with_the_mean_potentials_aligned": {"r²SCAN": {"valence_band_top_eV": 0.0, "conduction_band_bottom_eV": 5.12}, "HSE06": {"valence_band_top_eV": -0.83, "conduction_band_bottom_eV": 5.42}}, "host_static_permittivity_in_r²SCAN_principal_values": [11.2, 11.2, 11.2], "r²SCAN": {"moments_and_shares": "within VASP's atomic spheres", "by_charge": {"+1": {"nearest_atoms_Å": {"O": [1.99, 2.1, 2.17, 2.18, 2.38], "Al": [2.4]}, "largest_move_of_a_host_atom_Å": 1.26, "the_cell's_moment_μB": 0, "highest_filled_orbital": {"eV": 0.35, "percent_on_the_guest": 1}, "lowest_empty_orbital": {"eV": 5.35, "percent_on_the_guest": 0}}, "0": {"is_settled": false, "nearest_atoms_Å": {"O": [1.99, 2.09, 2.18, 2.18, 2.36], "Al": [2.42]}, "largest_move_of_a_host_atom_Å": 1.3, "percent_of_the_trapped_carrier_on_the_guest": 0}}}, "HSE06": {"moments_and_shares": "Hirshfeld's and Voronoi's, in our DFT code", "by_charge": {"+1": {"nearest_atoms_Å": {"O": [1.98, 2.1, 2.17, 2.18, 2.38], "Al": [2.43]}, "largest_move_of_a_host_atom_Å": 1.27, "the_cell's_moment_μB": 0, "highest_filled_orbital": {"eV": 0.3, "percent_on_the_guest": 2}, "lowest_empty_orbital": {"eV": 6.53, "percent_on_the_guest": 0}}, "0": {"nearest_atoms_Å": {"O": [1.99, 2.1, 2.19, 2.19, 2.37], "Al": [2.43]}, "largest_move_of_a_host_atom_Å": 1.3, "the_cell's_moment_μB": 1, "moment_on_the_guest_μB": 0.0, "highest_filled_orbital": {"eV": 5.33, "percent_on_the_guest": 0}, "lowest_empty_orbital": {"eV": 6.62, "percent_on_the_guest": 0}}, "-1": {"is_settled": false, "nearest_atoms_Å": {"O": [2.1, 2.1, 2.13, 2.13, 2.14, 2.14], "Y": [2.48, 2.49, 2.49]}, "largest_move_of_a_host_atom_Å": 0.4, "the_cell's_moment_μB": 0, "highest_filled_orbital": {"eV": 5.13, "percent_on_the_guest": 2}, "lowest_empty_orbital": {"eV": 6.54, "percent_on_the_guest": 0}}}}, "DD-RSH-CAM": {"moments_and_shares": "Hirshfeld's and Voronoi's, in our DFT code", "by_charge": {"+1": {"nearest_atoms_Å": {"O": [1.99, 2.13, 2.18, 2.18, 2.42], "Al": [2.45]}, "largest_move_of_a_host_atom_Å": 1.29, "the_cell's_moment_μB": 0, "highest_filled_orbital": {"eV": 0.3, "percent_on_the_guest": 2}, "lowest_empty_orbital": {"eV": 8.36, "percent_on_the_guest": 0}}, "0": {"nearest_atoms_Å": {"O": [1.99, 2.11, 2.18, 2.2, 2.38], "Al": [2.45]}, "largest_move_of_a_host_atom_Å": 1.33, "the_cell's_moment_μB": 1, "moment_on_the_guest_μB": 0.0, "highest_filled_orbital": {"eV": 6.05, "percent_on_the_guest": 0}, "lowest_empty_orbital": {"eV": 8.44, "percent_on_the_guest": 0}}, "-1": {"is_settled": false, "nearest_atoms_Å": {"O": [2.11, 2.11, 2.13, 2.14, 2.14, 2.14], "Y": [2.49, 2.49, 2.51], "Al": [2.63, 2.63]}, "largest_move_of_a_host_atom_Å": 0.4, "the_cell's_moment_μB": 0, "highest_filled_orbital": {"eV": 5.95, "percent_on_the_guest": 2}, "lowest_empty_orbital": {"eV": 8.33, "percent_on_the_guest": 0}}}}}, "structure": {"host": {"relaxed_in": "r²SCAN", "relaxed_by": "our DFT code", "cell": {"a": 12.01}, "sites": [["Y", "24c", 0.125, 0, 0.25], ["Al", "16a", 0, 0, 0], ["Al", "24d", 0.375, 0, 0.25], ["O", "96h", 0.0307, 0.0504, 0.649]], "starting_structure": "a measured one from the Crystallography Open Database"}, "defect_in_r²SCAN": {"supercell_vectors_Å": [[6.005, 6.005, -6.005], [6.005, 6.005, 6.005], [6.005, -6.005, -6.005]], "the_16_nearest_atoms_from_the_guest_by_charge_Å": {"+1": [["O", -1.97, 0.15, 0.21], ["O", 0.72, -0.67, -1.86], ["O", 0.52, 0.58, 2.02], ["O", 0.71, -2.02, 0.4], ["O", -0.17, 2.36, -0.16], ["Al", 1.11, 1.9, 0.96], ["Al", -0.02, -2.17, -1.26], ["O", 2.24, 1.19, -0.2], ["Al", -2.09, 1.83, -0.53], ["Al", 1.06, -1.22, 2.47], ["Y", 2.65, -1.21, -0.58], ["Y", 1.06, 1.85, -2.1], ["O", -1.35, 1.41, -2.3], ["Y", -2.03, 0.3, 2.41], ["O", -1.69, -2.5, -1.26], ["O", -0.73, -1.56, 2.95]], "0, not settled": [["O", -1.97, 0.16, 0.24], ["O", 0.71, -0.69, -1.84], ["O", 0.71, -2.02, 0.4], ["O", 0.53, 0.59, 2.04], ["O", -0.2, 2.35, -0.09], ["Al", 1.12, 1.91, 0.99], ["Al", -0.01, -2.2, -1.25], ["O", 2.24, 1.21, -0.18], ["Al", -2.1, 1.83, -0.5], ["Y", 2.65, -1.19, -0.56], ["O", -1.37, 1.36, -2.26], ["Al", 1.08, -1.2, 2.51], ["Y", 0.98, 1.93, -2.08], ["Y", -2.02, 0.31, 2.43], ["O", -1.7, -2.47, -1.26], ["O", -0.72, -1.54, 2.98]]}}}, "notes": {"on all the methods": ["Charges from +1 to −1 were calculated, in a supercell of 80 atoms whose images lie 10.4 Å apart. There, at one mean-value k-point, away from Γ, VASP relaxed 27 defect structures with PBEsol, and then, with r²SCAN, the best at each charge that the defect held. A relaxation stops, often at its first step in the second functional, once it is predicted to gain under 4 meV more in the first or 8 meV in the second (16 after its first step), and that gain is counted. One that runs out of steps may have up to 50 meV left. The size correction (after Kumagai and Oba) uses a static permittivity of 11.2. Of the structures in PBEsol, 12 began from random places, at a charge of +1. Where PBEsol left other forms near the best there, the lowest few were relaxed in r²SCAN too. Last, three in PBEsol began from the best structure of a nearby charge. That stage found no clearly lower state that is counted.", "Only its likeliest places and some random ones were calculated, so a lower one may have been missed.", "A guest that takes a host atom's site, and leaves that atom between the others, can count as this defect too, but the search often misses such forms. The values aren't compared with those of the two as separate defects, which may cost less.", "Only the nearest neighbours are listed, so longer bonds may be left out.", "Every value leaves out spin–orbit coupling, which in r²SCAN hardly changes the host's gap.", "The host was relaxed with its symmetry kept. On a coarser k-mesh that both codes took, VASP's gap with the supercell's PAW files differs from our DFT code's in HSE06 by +0.012 eV (+0.2%).", "DD-RSH-CAM's share of exact exchange comes from the electronic permittivity in r²SCAN, and wasn't made self-consistent. Fitted to the screening in the random-phase approximation on r²SCAN's bands, its inverse range is 1.45 Å⁻¹.", "The search can still miss a lower structure. In 91 settled defects of a random sample, twelve further random starting structures at each charge that they held lowered the least energy at some Fermi level by over 0.1 eV in 11, in r²SCAN's first supercell. The median of those falls was 0.4 eV (17% of the gap), and the largest 1.9 eV. Counting unstable charges too, 27 of 424 states fell by over 0.1 eV. This record's values include no such further random structures.", "To scale any error here, 0.1 eV is 1.6% of this crystal's gap in HSE06. The tests and other runs of ours that the methods' notes cite mostly used earlier builds of the programs."], "on r²SCAN": ["Aligned by the mean electrostatic potential, HSE06's valence-band top lies 0.83 eV below r²SCAN's, and its conduction-band bottom 0.31 eV above r²SCAN's, whose gap is 5.12 eV with the supercell's settings. Unless it is said below, a deep level stays put while those edges move, so its depth changes by that edge's shift.", "With r²SCAN, VASP also relaxed the states that are stable or nearly so in a larger supercell, of 160 atoms whose images lie 12.0 Å apart, and corrected them likewise. That changed their energies by −0.04 eV at +1 and −0.05 eV at 0 with the electron trapped. The results include those changes, while the structures and the relaxation that follows a capture are the first cell's. Any other charge takes the change of the nearest one that was repeated without a trapped carrier. Counting from the valence-band top, the first cell alone gave (+1/0) at 5.59 eV. Not all of that is settled.", "It isn't known whether the defect can turn negative.", "At a charge of +1, it has 5 O at 1.99 to 2.38 Å and 1 Al at 2.40 Å, and one Al atom has moved 1.3 Å away from it. At a charge of 0 the defect has the localised electron. It is shared by two Y, which close from 3.66 to 3.46 Å and hold 30% and 28% of its orbital.", "The following capture's numbers are only for information, and aren't settled, since the energy of one of its two charges isn't. At a charge of 0 the defect can capture a hole from the valence-band top, which frees 5.58 eV. The atoms then move, by 2.1 amu^½ Å in mass-weighted distance, and give 0.92 eV to phonons, so the emission peaks at 4.66 eV. Of that relaxation, 0.36 eV is the correction for the cell's size, mostly for the ions' polarisation beyond it. The motion and its forces are only those within the cell. By the forces that set off that motion, the phonons' mean energy is 61 meV, and so the Huang–Rhys factor is 15. That makes the band 0.56 eV wide at half its height in the cold, and 0.61 eV at 300 K. The two states' parabolas cross 5.9 eV up, which is the classical barrier to capture without light. Any error in HSE06's gap passes into these energies.", "At a charge of 0 the electron is loosely trapped. In our tests such ones came out up to 1.1 eV deeper than in HSE06, so that charge's energy and levels aren't settled.", "These numbers aren't settled, and are only for information. With the Fermi level at the valence-band top, the formation energy came out at 4.84 eV at a charge of 0. A localised carrier's energy is from an orbital of the distorted cell without it, and moves with its band edge from r²SCAN to HSE06. Counted from the valence-band top, the runs put the level (+1/0) at 5.58 eV.", "With the Fermi level less than 0.74 eV above the valence-band top its energy is below zero, so it would form until it had pushed the Fermi level back.", "HSE06 often makes so wide a gap too narrow, by a few tenths of an eV or, in the widest, by over 2 eV, so levels may lie further from one edge or both than is given, and one just inside the true gap may be missed. The edges' error also passes into the formation energies of charged states, and of those with a shallow or localised carrier.", "The chemical potentials rest on energies at 0 K in r²SCAN, by our DFT code, of the elements, the host and any competing phases, each relaxed within its symmetry and searched for lower magnetic states in small cells. Those phases were picked from lists of known and predicted crystals by earlier calculations and learned potentials' estimates, so one may have been missed. Unmeasured cells that seem to be only the host with a little of the guest weren't counted."], "on HSE06": ["Our DFT code then relaxed the perfect cell and five of the defect's structures in HSE06, on the same lattice. The perfect cell's atoms moved by up to 0.01 Å, which gained 0.02 eV, and the defect's structures were given the same moves beforehand. The valence-band top and the gap of 6.28 eV are HSE06's by our DFT code for the crystal's own cell, whose atoms were relaxed likewise, but on a k-mesh and with its symmetry kept. That widened the gap by 0.03 eV.", "A charge more negative than 0 would be unusual for this defect, and isn't counted.", "At each structure's end our DFT code searched for a lower electronic state, with the net spin free. The atoms were held in that search, so it can miss a state that is lower only once they have moved. At a charge of −1 the state that counts is that search's, with opposed moments and no net spin, and lies 0.25 eV below the state with no net spin from which the search began, which is part of its gain on relaxing.", "At a charge of +1 the defect was also relaxed from the structure and spin that it has in DD-RSH-CAM, which gave no clearly lower state that it holds tightly.", "With r²SCAN, VASP also relaxed the states that are stable or nearly so in a larger supercell, of 160 atoms whose images lie 12.0 Å apart, and corrected them likewise. That changed their energies by −0.04 eV at +1 and −0.05 eV at 0. HSE06 wasn't run in that cell, and its energies at those charges are given the same changes. Any other charge takes the change of the nearest one that was repeated without a trapped carrier. Where its own electron is spread and not trapped, that state takes the change of the one without it.", "As the Fermi level rises through the gap, the defect's charge seems to go from +1 to 0, then −1. (+1/0) lies 5.99 eV above the valence-band top and 0.30 eV below the conduction-band bottom. (0/−1) isn't settled, and came out 6.28 eV above the valence-band top and 0.01 eV below the conduction-band bottom.", "Counting from the valence-band top, the study from r²SCAN's energies, in HSE06's gap of 6.25 eV on r²SCAN's structure, has (+1/0) at 5.58 eV. That study's energy at a charge of 0 isn't plain r²SCAN's, whose self-interaction tends to spread a carrier. The trapped electron's energy is taken from its orbital, as calculated in the same structure without that carrier. Not all of that study's levels are settled.", "At a charge of +1, it has 5 O at 1.98 to 2.38 Å, and one Al atom has moved 1.3 Å away from it. At a charge of 0, with one unpaired electron and 68% of the atoms' spin on three Y, it has 5 O at 1.99 to 2.37 Å, and one Al atom has moved 1.3 Å away from it. At a charge of −1, it has 6 O at 2.10 to 2.14 Å and 3 Y at 2.49 Å.", "The defect's own relaxation in HSE06 gained 0.03 eV at +1, 0.01 eV at 0 and 0.26 eV at −1. With self-interaction taken out, the study in r²SCAN traps an electron 0.68 eV from the conduction-band bottom, at a charge of 0. Methods can differ by half an eV or more on such a carrier, even on one structure.", "At a charge of 0 the defect can capture a hole from the valence-band top, which frees 5.99 eV. The atoms then move, by 2.4 amu^½ Å in mass-weighted distance, and give 1.07 eV to phonons, so the emission peaks at 4.92 eV. Of that relaxation, 0.33 eV is the correction for the cell's size, mostly for the ions' polarisation beyond it. The motion and its forces are only those within the cell. By the forces that set off that motion, the phonons' mean energy is 61 meV, and so the Huang–Rhys factor is 18. That makes the band 0.60 eV wide at half its height in the cold, and 0.66 eV at 300 K. The two states' parabolas cross 5.7 eV up, which is the classical barrier to capture without light. Any error in HSE06's gap passes into these energies. Stiff modes rule the phonons' mean energy, so the Huang–Rhys factor is a lower bound. This hybrid's light, as it's calculated here, wasn't checked against measurement.", "At a charge of −1 the defect has more electrons than its kind usually holds. The extra electrons may be trapped on the host's atoms beside it, and no run shows whether they would be lower if trapped far away.", "No starting structure put a second electron into the first one's distortion, so a state with two may lie lower than any here, which would deepen its level or add one.", "HSE06 often makes so wide a gap too narrow, by a few tenths of an eV or, in the widest, by over 2 eV, so levels may lie further from one edge or both than is given, and one just inside the true gap may be missed."], "on DD-RSH-CAM": ["Our DFT code then relaxed the perfect cell and five of the defect's structures in DD-RSH-CAM, on the same lattice. The perfect cell's atoms moved by up to 0.02 Å, which gained 0.08 eV, and the defect's structures were given the same moves beforehand. The valence-band top and the gap of 8.08 eV are DD-RSH-CAM's by our DFT code for the crystal's own cell, whose atoms were relaxed likewise, but on a k-mesh and with its symmetry kept. That widened the gap by 0.01 eV. DD-RSH-CAM's share of exact exchange falls from 100% at short range to 29% at long range, which is the inverse of the crystal's electronic permittivity, and is half way between at 0.3 Å.", "A charge more negative than 0 would be unusual for this defect, and isn't counted.", "At each structure's end our DFT code searched for a lower electronic state, with the net spin free. The atoms were held in that search, so it can miss a state that is lower only once they have moved. At a charge of −1 the state that counts is that search's, with opposed moments and no net spin, and lies 0.38 eV below the state with no net spin from which the search began, which is part of its gain on relaxing.", "At a charge of +1 the defect was also relaxed from the structure and spin that it has in HSE06, which gave no clearly lower state that it holds tightly.", "With r²SCAN, VASP also relaxed the states that are stable or nearly so in a larger supercell, of 160 atoms whose images lie 12.0 Å apart, and corrected them likewise. That changed their energies by −0.04 eV at +1 and −0.05 eV at 0. DD-RSH-CAM wasn't run in that cell, and its energies at those charges are given the same changes. Any other charge takes the change of the nearest one that was repeated without a trapped carrier. Where its own electron is spread and not trapped, that state takes the change of the one without it.", "As the Fermi level rises through the gap, the defect's charge seems to go from +1 to 0, then −1. (+1/0) lies 7.27 eV above the valence-band top and 0.80 eV below the conduction-band bottom. (0/−1) isn't settled, and came out 7.62 eV above the valence-band top and 0.46 eV below the conduction-band bottom.", "Counting from the valence-band top, the study from r²SCAN's energies, in HSE06's gap of 6.3 eV, has (+1/0) at 5.58 eV. That puts (+1/0) 0.68 eV below HSE06's conduction-band bottom. That study's energy at a charge of 0 isn't plain r²SCAN's, whose self-interaction tends to spread a carrier. The trapped electron's energy is taken from its orbital, as calculated in the same structure without that carrier. Not all of that study's levels are settled.", "At a charge of +1, it has 5 O at 1.99 to 2.42 Å, and one Al atom has moved 1.3 Å away from it. At a charge of 0, with one unpaired electron and 69% of the atoms' spin on three Y, it has 5 O at 1.99 to 2.38 Å, and one Al atom has moved 1.3 Å away from it. At a charge of −1, it has 6 O at 2.11 to 2.14 Å and 3 Y at 2.50 Å.", "The defect's own relaxation in DD-RSH-CAM gained 0.12 eV at +1, 0.08 eV at 0 and 0.41 eV at −1. With self-interaction taken out, the study in r²SCAN traps an electron 0.68 eV from the conduction-band bottom, at a charge of 0. Methods can differ by half an eV or more on such a carrier, even on one structure.", "At a charge of 0 the defect can capture a hole from the valence-band top, which frees 7.27 eV. The atoms then move, by 2.7 amu^½ Å in mass-weighted distance, and give 1.13 eV to phonons, so the emission peaks at 6.15 eV. Of that relaxation, 0.31 eV is the correction for the cell's size, mostly for the ions' polarisation beyond it. The motion and its forces are only those within the cell. By the forces that set off that motion, the phonons' mean energy is 60 meV, and so the Huang–Rhys factor is 19. That makes the band 0.61 eV wide at half its height in the cold, and 0.68 eV at 300 K. The two states' parabolas cross 8.4 eV up, which is the classical barrier to capture without light. Any error in DD-RSH-CAM's gap passes into these energies. Stiff modes rule the phonons' mean energy, so the Huang–Rhys factor is a lower bound. This hybrid's light, as it's calculated here, wasn't checked against measurement.", "At a charge of −1 the defect has more electrons than its kind usually holds. The extra electrons may be trapped on the host's atoms beside it, and no run shows whether they would be lower if trapped far away.", "No starting structure put a second electron into the first one's distortion, so a state with two may lie lower than any here, which would deepen its level or add one.", "In our tests on oxides of Zn, Cd or main-group metals, DD-RSH-CAM's gap was usually wider than the measured one, in nine of them by 0.7 eV on average. So this gap may be too wide, and levels may lie nearer one edge or both than is given."]}, "run_times": ["HSE06 single point, with a search for lower states, in our DFT code, 2 runs (80 to 81 atoms): 120 to 690 s each on 8 vCPUs (AMD EPYC, Intel Xeon).", "HSE06 relaxation, with a search for lower states, in our DFT code, 6 runs (80 to 81 atoms): 240 to 3,587 s each on 8 vCPUs (AMD EPYC, Intel Xeon).", "HSE06 band edges of the host in our DFT code (80 atoms): 66 s on 16 vCPUs (AMD EPYC).", "HSE06 relaxation of the host's own cell in our DFT code (80 atoms): 94 s on 8 vCPUs (AMD EPYC).", "HSE06 band edges of the host in our DFT code (80 atoms): 434 s on 8 vCPUs (Intel Xeon).", "DD-RSH-CAM single point, with a search for lower states, in our DFT code, 2 runs (80 to 81 atoms): 129 to 565 s each on 8 vCPUs (AMD EPYC, Intel Xeon).", "DD-RSH-CAM relaxation, with a search for lower states, in our DFT code, 6 runs (80 to 81 atoms): 356 to 8,050 s each on 8 vCPUs (AMD EPYC, Intel Xeon).", "DD-RSH-CAM band edges of the host in our DFT code (80 atoms): 80 s on 16 vCPUs (AMD EPYC).", "DD-RSH-CAM relaxation of the host's own cell in our DFT code (80 atoms): 570 s on 8 vCPUs (Intel Xeon).", "DD-RSH-CAM band edges of the host in our DFT code (80 atoms): 540 s on 8 vCPUs (Intel Xeon).", "HSE06 single point of a reference in our DFT code (1 atoms): 18 s on 8 vCPUs (AMD EPYC).", "r²SCAN single point, with a search for lower states, in our DFT code, 3 runs (80 to 81 atoms): 33 to 112 s each on 8 vCPUs (AMD EPYC, Intel Xeon).", "r²SCAN single point of a reference in our DFT code (1 atoms): 4 s on 8 vCPUs (AMD EPYC)."]}